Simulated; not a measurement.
{"material": "amorphous Hf₃₄Al₃₃Zr₃₃ oxide", "family": "amorphous high-κ oxides", "design": {"base": "Al", "second": "Zr", "second_percent": 33, "third": "Hf", "third_percent": 34, "fourth": null, "fourth_percent": 0, "nitrogen": 0}, "nominal_atomic_percent": {"Al": 11.64, "Hf": 11.99, "O": 64.73, "Zr": 11.64}, "method": "One cell of this glass, which learned potentials quenched from the melt and DFT then relaxed. One cell's values scatter about the glass's. Springs kept the hot anions from pairing. So fast a quench leaves more disorder than a real glass has, and the composition may really crystallise or unmix. VASP then calculated the cells in r²SCAN+rVV10 at one k-point, without spin. A cell counts as relaxed if no force is over 0.15 eV/Å. A learned potential proposes how the ions follow a strain or a field, and directions in which it slides are pinned. That can leave one cell's modulus a fifth too high. The moduli are Voigt's averages, an upper bound. Neighbours are counted within 1.32 times the cation's usual distance to its three nearest anions, and their means are over the cations. The mean bond length averages each kind of bond's median. The formation energy is from the elements' crystals and molecules, whose runs had their own cutoff and k-meshes, with no correction. The electrons' responses are plain r²SCAN's. The spectrum is of independent electrons on a finer mesh, with the empty bands raised by HSE06's shift. Tauc's line is fitted where α is 30,000 to 200,000 per cm, and no gap is given where it ends well below the cells' lowest transitions. The index is at 633 nm, from ε∞ in a finite field, with that spectrum's dispersion.", "check_against_measurements": {"summary": "Against measurements on dense films and bulk glasses of oxides and oxynitrides, this method's mean error, and its root-mean-square error in a change, were: density 1% low and 5% (45 cases); Young's modulus 18% low and 21% (29 cases); index 1% high and 3% (34 cases); dielectric constant κ 3% low and 37% (76 cases); Tauc gap 13% low and 23% (31 cases, and 1 with no value). Over amorphous materials of all sorts, they were 1% high and 2% for 50 bond lengths, and 1% high and 13% for 53 coordination numbers. No formation energy or thermal conductivity was compared.", "properties": {"density": {"bar": "met", "least_change_taken_as_resolved": "12%"}, "Young's modulus": {"bar": "missed, with an error in a change of 21% (23% among films), against a bar of 11% and 64% for predicting no change", "least_change_taken_as_resolved": "26%"}, "refractive index": {"bar": "missed, with an error in a change of 4.1% among films, against a bar of 3.5% and 19% for predicting no change", "least_change_taken_as_resolved": "7%"}, "dielectric constant κ": {"bar": "missed, with an error in a change of 37% (45% among films), against a bar of 15% and 90% for predicting no change", "least_change_taken_as_resolved": "57%"}, "Tauc gap": {"bar": "missed, with an error in a change of 23%, against a bar of 9% and 39% for predicting no change", "least_change_taken_as_resolved": "26%"}, "mean bond length": {"bar": "missed, with an error in a change of 2.7% among films, against a bar of 2% and 22% for predicting no change", "least_change_taken_as_resolved": "4%"}, "mean coordination number": {"bar": "missed, with an error in a change of 13% (15% among films), against a bar of 10% and 69% for predicting no change", "least_change_taken_as_resolved": "17%"}}}, "known_limit": "In the comparison with measurements, five of nine films with much La or Zr had a calculated κ of 1.6 to 1.8 times the measured one, though two of LaLuO₃ had a third too little. So a rise in κ that comes from adding either may not be real.", "atoms_in_the_cell": {"Al": 12, "Hf": 12, "O": 66, "Zr": 12}, "density_g_per_cm3": 6.152, "youngs_modulus_gpa": 158.548, "mean_coordination": 5.722, "mean_bond_length_angstrom": 2.025, "formation_energy_ev_per_atom": -3.534, "bulk_modulus_gpa": 137.865, "shear_modulus_gpa": 60.592, "failures": [], "structure_from_the_learned_potential": {"cubic_cell_side_angstrom": 10.779, "positions_angstrom": {"Al": [[3.581, 3.241, 1.549], [6.091, 7.776, 6.171], [4.957, 2.325, 7.361], [2.075, 8.454, 2.719], [9.101, 1.952, 2.074], [0.212, 0.335, 7.72], [2.601, 1.742, 3.908], [4.548, 8.305, 3.531], [6.301, 3.038, 1.066], [10.259, 5.115, 0.095], [5.54, 2.04, 4.406], [6.739, 9.064, 0.712]], "Hf": [[7.694, 1.316, 6.856], [10.623, 3.329, 8.184], [2.536, 4.918, 7.044], [6.303, 4.783, 6.644], [4.914, 10.061, 8.493], [8.146, 4.194, 3.837], [10.405, 1.483, 4.828], [5.923, 6.103, 1.516], [9.571, 6.084, 6.51], [1.945, 9.287, 10.014], [2.178, 9.558, 5.899], [7.083, 9.863, 3.706]], "O": [[0.05, 10.407, 5.843], [1.315, 6.741, 2.867], [0.694, 1.384, 9.147], [0.507, 9.228, 2.898], [6.06, 8.52, 2.375], [6.545, 4.593, 0.223], [3.81, 9.943, 6.876], [2.305, 0.34, 4.805], [9.867, 3.215, 3.101], [8.797, 8.841, 3.983], [7.811, 10.486, 5.609], [5.676, 0.682, 3.263], [5.553, 10.23, 0.011], [8.757, 5.902, 10.419], [0.471, 4.97, 6.889], [4.064, 1.402, 8.522], [4.792, 2.152, 0.68], [1.375, 9.749, 8.018], [6.304, 7.451, 0.021], [9.632, 0.621, 3.16], [2.715, 4.507, 2.547], [4.076, 6.049, 0.235], [9.269, 10.565, 7.906], [0.609, 6.354, 10.26], [3.944, 2.728, 4.33], [5.735, 1.416, 6.042], [5.746, 8.299, 7.83], [3.322, 6.283, 8.135], [7.307, 2.257, 10.52], [8.177, 9.335, 10.304], [10.583, 7.705, 5.539], [1.947, 3.474, 8.311], [8.794, 2.164, 8.427], [5.108, 4.108, 2.195], [9.436, 7.839, 1.519], [7.73, 10.207, 1.804], [0.001, 9.336, 10.572], [4.496, 6.582, 3.006], [9.63, 7.629, 7.996], [9.023, 4.707, 7.945], [5.662, 8.823, 4.823], [7.47, 5.669, 2.742], [2.894, 1.652, 2.199], [0.344, 4.84, 1.558], [7.839, 7.539, 6.184], [4.317, 3.861, 6.773], [3.781, 8.648, 9.461], [2.176, 8.045, 0.888], [1.18, 2.682, 4.315], [7.518, 2.705, 2.355], [5.262, 6.221, 5.692], [6.565, 3.042, 7.775], [0.101, 1.902, 6.779], [8.018, 5.028, 5.691], [2.469, 5.118, 5.014], [3.595, 9.446, 2.453], [2.557, 3.628, 0.142], [9.548, 1.013, 0.63], [8.63, 2.322, 5.31], [9.955, 5.531, 4.273], [6.36, 5.596, 8.456], [6.7, 0.299, 8.379], [6.191, 3.725, 4.631], [2.863, 8.316, 4.454], [9.934, 3.616, 10.109], [2.774, 0.154, 10.706]], "Zr": [[4.269, 4.855, 4.106], [0.849, 4.547, 3.491], [9.207, 9.082, 6.299], [2.495, 2.051, 9.719], [10.132, 7.446, 3.408], [7.796, 4.051, 9.458], [4.891, 6.864, 9.272], [8.279, 0.637, 9.785], [4.374, 0.256, 1.463], [9.791, 9.894, 1.608], [2.117, 6.003, 0.905], [9.485, 7.743, 9.992]]}}, "structure_relaxed_by_dft": {"cubic_cell_side_angstrom": 10.761, "positions_angstrom": {"Al": [[3.571, 3.253, 1.542], [6.07, 7.746, 6.142], [4.959, 2.32, 7.342], [2.064, 8.45, 2.722], [9.095, 1.979, 2.065], [0.208, 0.299, 7.781], [2.566, 1.743, 3.879], [4.525, 8.293, 3.525], [6.285, 3.057, 1.07], [10.29, 5.106, 0.067], [5.527, 2.039, 4.382], [6.743, 9.058, 0.716]], "Hf": [[7.7, 1.333, 6.807], [10.604, 3.298, 8.162], [2.53, 4.899, 7.035], [6.297, 4.773, 6.624], [4.895, 10.074, 8.44], [8.141, 4.185, 3.819], [10.53, 1.327, 4.855], [5.91, 6.135, 1.518], [9.558, 6.044, 6.498], [1.956, 9.253, 10.008], [2.116, 9.531, 5.894], [7.057, 9.84, 3.724]], "O": [[0.024, 10.298, 5.9], [1.313, 6.748, 2.879], [0.706, 1.354, 9.177], [0.498, 9.224, 2.9], [6.038, 8.487, 2.36], [6.548, 4.619, 0.245], [3.766, 9.979, 6.811], [2.048, 0.366, 4.747], [9.827, 3.326, 2.956], [8.778, 8.84, 3.995], [7.75, 10.42, 5.642], [5.656, 0.674, 3.251], [5.58, 10.241, 0.009], [8.771, 5.874, 10.412], [0.473, 4.926, 6.87], [4.059, 1.399, 8.499], [4.773, 2.166, 0.659], [1.381, 9.694, 8.018], [6.335, 7.453, 0.003], [9.666, 0.661, 3.139], [2.712, 4.502, 2.548], [4.104, 6.055, 0.224], [9.245, 10.531, 7.932], [0.632, 6.383, 10.229], [3.915, 2.695, 4.34], [5.735, 1.421, 6.016], [5.728, 8.31, 7.782], [3.319, 6.29, 8.109], [7.279, 2.283, 10.498], [8.174, 9.336, 10.305], [10.569, 7.681, 5.559], [1.954, 3.45, 8.3], [8.785, 2.157, 8.405], [5.093, 4.104, 2.193], [9.406, 7.834, 1.521], [7.721, 10.173, 1.831], [0.017, 9.321, 10.565], [4.443, 6.581, 2.991], [9.574, 7.607, 7.993], [9.027, 4.705, 7.95], [5.639, 8.798, 4.811], [7.425, 5.68, 2.774], [2.88, 1.659, 2.176], [0.401, 4.876, 1.521], [7.807, 7.454, 6.156], [4.313, 3.857, 6.761], [3.806, 8.658, 9.443], [2.208, 8.044, 0.904], [1.143, 2.692, 4.255], [7.479, 2.676, 2.37], [5.244, 6.201, 5.664], [6.569, 3.037, 7.74], [0.167, 1.836, 6.793], [8.037, 4.932, 5.704], [2.457, 5.097, 5.01], [3.581, 9.458, 2.473], [2.57, 3.668, 0.128], [9.498, 1.015, 0.624], [8.721, 2.244, 5.284], [9.92, 5.539, 4.272], [6.365, 5.588, 8.438], [6.673, 0.318, 8.346], [6.176, 3.712, 4.619], [2.844, 8.321, 4.461], [9.96, 3.598, 10.089], [2.789, 0.138, 10.689]], "Zr": [[4.256, 4.846, 4.102], [0.827, 4.559, 3.471], [9.156, 9.026, 6.35], [2.504, 2.056, 9.721], [10.109, 7.451, 3.417], [7.79, 4.07, 9.451], [4.9, 6.868, 9.242], [8.221, 0.64, 9.762], [4.372, 0.262, 1.447], [9.778, 9.904, 1.603], [2.142, 6.0, 0.914], [9.464, 7.728, 10.003]]}}, "run_times": ["melt and quench on the learned potential PET-MAD-S 1.6 (with VASP's single points, to correct its pressure), 6 runs (102 atoms): 4,787 to 9,029 s each on 4 vCPUs (AMD EPYC, Intel Xeon).", "r²SCAN+rVV10 relaxation in VASP, 6 runs (102 atoms): 215 to 528 s each on 16 vCPUs (AMD EPYC, Intel Xeon).", "r²SCAN response to a field in VASP, 4 runs (102 atoms): 1,371 to 1,970 s each on 16 vCPUs (AMD EPYC, Intel Xeon).", "r²SCAN+rVV10 force constants in VASP, 4 runs (102 atoms): 495 to 861 s each on 16 vCPUs (AMD EPYC, Intel Xeon).", "r²SCAN+rVV10 elastic constants in VASP, 6 runs (102 atoms): 801 to 1,817 s each on 16 vCPUs (AMD EPYC, Intel Xeon).", "HSE06 levels in VASP, 4 runs (102 atoms): 191 to 322 s each on 16 vCPUs (AMD EPYC, Intel Xeon).", "r²SCAN optical spectrum in VASP, 4 runs (102 atoms): 459 to 822 s each on 16 vCPUs (AMD EPYC, Intel Xeon)."]}